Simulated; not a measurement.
{"formula": "C26H30O19", "space_group": "C2", "property": "effective masses", "method": {"name": "r²SCAN+rVV10 without spin–orbit coupling or phonons, as the bare bands' conductivity masses, averaged over each edge's carriers at 300 K", "program": "The DFT code and BoltzTraP2 26.3.1"}, "notes": ["A carrier's mass is the harmonic mean over directions.", "The distance to the next band is the least at one k-point, among the states within 0.1 eV of the edge.", "A density-of-states mass gives the effective density of states at 300 K, and can lie under the conductivity mass where a band isn't parabolic.", "Values are capped at 50 mₑ. A heavier mass is only rough, and the interpolation's noise can make it far too light.", "Coordinates of k are in the reciprocal axes of the conventional cell.", "The remaining notes are on the crystal's structure and ground state.", "In a crystal of molecules, the gap in r²SCAN+rVV10 was typically 35 to 45% narrower than by G₀W₀ in our tests."], "caution": "Some of these results are doubtful; see the notes after them.", "values": {"electron_mass_mₑ": 38, "electron_masses_by_direction_mₑ": {"along a": 18, "along b": "over 50", "normal to the ab plane": "over 50"}, "electron_density_of_states_mass_mₑ": 11, "effective_density_of_conduction_states_at_300_K_per_cm3": 8.7e+20, "conduction_bottom_at": "zone-boundary point k = (0, 0, 0.5)", "distance_to_the_next_conduction_band_eV": 0.22, "hole_mass_mₑ": 20, "hole_masses_by_direction_mₑ": {"along b": 11, "along a": 17, "normal to the ab plane": "over 50"}, "hole_density_of_states_mass_mₑ": 13, "effective_density_of_valence_states_at_300_K_per_cm3": 1.1e+21, "valence_top_at": "zone-boundary point k = (0, 1, 0.5)", "distance_to_the_next_valence_band_eV": 0.0}, "structure": {"cell": {"a": 8.016, "b": 11.472, "c": 13.734, "beta": 96.15}, "sites": [["C", "4c", 0.011, 0, 0.2809], ["C", "4c", 0.0102, 0.7991, 0.3421], ["C", "4c", 0.0189, 0.8748, 0.2528], ["C", "4c", 0.0316, 0.2351, 0.3365], ["C", "4c", 0.0329, 0.672, 0.3169], ["C", "4c", 0.0481, 0.2023, 0.7556], ["C", "4c", 0.0564, 0.0851, 0.7836], ["C", "4c", 0.0884, 0.0329, 0.3734], ["C", "4c", 0.084, 0.6386, 0.7744], ["C", "4c", 0.0999, 0.1505, 0.401], ["C", "4c", 0.0939, 0.7296, 0.8559], ["C", "4c", 0.1661, 0.9441, 0.4398], ["C", "4c", 0.2413, 0.7065, 0.9315], ["H", "4c", 0.0045, 0.4915, 0.9413], ["H", "4c", 0.0233, 0.73, 0.1092], ["H", "4c", 0.0278, 0.4708, 0.7671], ["H", "4c", 0.0926, 0.5776, 0.4353], ["H", "4c", 0.1108, 0.8122, 0.6292], ["H", "4c", 0.1108, 0.3745, 0.4104], ["H", "4c", 0.1366, 0.8577, 0.2207], ["H", "4c", 0.1632, 0.6588, 0.3012], ["H", "4c", 0.1423, 0.9781, 0.8813], ["H", "4c", 0.1635, 0.2601, 0.8798], ["H", "4c", 0.1638, 0.175, 0.4715], ["H", "4c", 0.1426, 0.2093, 0.1036], ["H", "4c", 0.1704, 0.3505, 0.0035], ["H", "4c", 0.2095, 0.6273, 0.7508], ["H", "4c", 0.2303, 0.6199, 0.9628], ["O", "2a", 0, 0.4435, 0], ["O", "4c", 0.0077, 0.5984, 0.6072], ["O", "4c", 0.0334, 0.3509, 0.3533], ["O", "4c", 0.0304, 0.533, 0.8155], ["O", "4c", 0.1108, 0.2877, 0.8149], ["O", "4c", 0.1193, 0.8432, 0.8166], ["O", "4c", 0.1286, 0.0628, 0.8757], ["O", "4c", 0.1408, 0.8307, 0.4184], ["O", "4c", 0.2447, 0.4658, 0.484], ["O", "4c", 0.2522, 0.2897, 0.9913]], "relaxed_in": "r²SCAN+rVV10", "starting_structure": "a measured one from the Crystallography Open Database"}, "ground_state": {"method": "r²SCAN+rVV10", "program": "dft", "energy_above_hull_meV_per_atom": 209, "magnetic_order": "none"}, "notes_on_the_results": {"notes": ["Electrons, whose edge lies at the zone-boundary point k = (0, 0, 0.5): 17.5 mₑ along a, 51 along b and 630 normal to the ab plane, with a harmonic mean of 38.3. Their density-of-states mass, with all bands and valleys, is 10.6 mₑ. At the edge's own wavevector, the next band lies 0.25 eV higher. Among the states within 0.1 eV of the edge, that vertical distance falls to about 0.22 eV.", "Holes, whose edge lies at the zone-boundary point k = (0, 1, 0.5): 10.8 mₑ along b, 17.1 along a and 970 normal to the ab plane, with a harmonic mean of 19.8. Their density-of-states mass, with all bands and valleys, is 12.6 mₑ. At the edge's own wavevector, the next band lies 0.10 eV lower. Among the states within 0.1 eV of the edge, that vertical distance falls to zero.", "HSE06 puts the valence top at zone-boundary point k = (0, 1, 0), so the holes' masses may differ from these.", "The remaining notes are on the crystal's structure and ground state.", "Its volume ends 5% smaller than in the measured structure from which it began. The calculation leaves out thermal and zero-point expansion."], "on_the_method": {"known_error": "We have no test on crystals of molecules or on bands as narrow as its electrons' and holes', whose masses depend strongly on the functional, and whose real carriers often hop as small polarons."}}, "run_times": {"this_property": ["r²SCAN+rVV10 single point with band energies, 5 runs (75 atoms, 18 k-points): from 25 s (bands at 1 k-point) to 9.7 min (bands at 320 k-points) on 16 vCPUs (Intel Xeon), summing to 19 min.", "BoltzTraP2, band interpolation and Boltzmann transport (75 atoms, 6 bands, 132 irreducible k-points): 3 s on 4 vCPUs (AMD EPYC).", "Together these used 5.1 vCPU-hours."]}}